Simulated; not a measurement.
{"formula": "ZrW2", "space_group": "Fd-3m", "property": "surface energy and work function", "of": {"face": "(1 0 0)", "terminations": ["Zr, with 2 W at 0.95 Å beneath it as cut", "2 W, with Zr at 0.95 Å beneath it as cut"]}, "method": {"name": "r²SCAN on a slab", "program": "dft", "known_error": "In our r²SCAN tests, work functions were 0.2 eV too low on average and up to 0.7 (37 faces of 16 crystals), and five elements' mean surface energies within 21% of measurement; compounds' are untested."}, "notes": ["The surface stress is rough: in our test on one face of a metal, it went from 0.8 to 1.9 N/m with the mesh and the thickness.", "The cut breaks 34.3 Zr–W (3.16 Å), 13.7 W–W (2.70 Å) and 6.9 Zr–Zr (3.30 Å) bonds per nm², for the two new faces together.", "The slab's two sides differ, so its energy and stress are their means, and any pair of numbers is in the order of the terminations.", "The slab is bare and stoichiometric. A learned potential (PET-OMat) chose its cut and starting positions, from which r²SCAN relaxed it, with its middle held. A reconstruction may have been missed, and no other thickness was tried.", "The values leave out spin–orbit coupling."], "caution": "The crystal's structure or ground state is in some doubt; see the notes after the results.", "values": {"mean_surface_energy_J_per_m2": 3.34, "work_function_eV": [3.57, 4.05], "mean_tensile_surface_stress_averaged_over_directions_N_per_m": 2.7, "outer_atoms_move_out_from_slab_middle_A": [{"Zr": -0.25}, {"W": -0.18}]}, "structure": {"origin_choice": 2, "cell": {"a": 7.632}, "sites": [["Zr", "8a", 0.125, 0.125, 0.125], ["W", "16d", 0.5, 0.5, 0.5]], "relaxed_in": "r²SCAN", "starting_structure": "a measured one from the Crystallography Open Database", "slab": {"atoms": 24, "thickness_A": 15.3, "surface_cell": {"a": 5.4, "b": 5.4, "gamma": 90.0}}}, "ground_state": {"method": "r²SCAN", "program": "dft", "energy_above_hull_meV_per_atom": 0, "magnetic_order": "none"}, "notes_on_the_results": {"notes": ["Another cut of this face gives 3.26 J/m².", "The remaining notes are on the crystal's structure and ground state.", "Learned potentials relaxed some other structures of this formula and put them higher, and DFT didn't calculate them, so one may still be lower."]}, "run_times": {"this_property": ["The learned potential PET-OMat, first guess at the structure, which DFT may not use (6 atoms): 8 s on 4 vCPUs (Intel Xeon).", "The learned potential PET-OMat, screening and relaxations of candidate slabs, 4 runs (at most 112 atoms): from 29 s (1 face) to 2.5 min (7 faces) on 16 vCPUs, summing to 4.9 min.", "r²SCAN relaxation in a fixed cell, 5 runs (cell with vacuum): from 37 s (24 atoms, 49 k-points, 7 steps) to 3.0 min (60 atoms, 20 k-points, 6 steps) on 16 vCPUs (AMD EPYC), summing to 7.0 min.", "r²SCAN relaxation in a fixed cell (30 atoms, 35 k-points, cell with vacuum, 6 steps): 5 s on one H100 GPU.", "r²SCAN single point, 7 runs: from 30 s (24 atoms, 121 k-points, cell with vacuum) to 4.3 min (60 atoms, 48 k-points, cell with vacuum) on 16 vCPUs (AMD EPYC), summing to 9.8 min.", "r²SCAN single point, 5 runs: from 27 s (6 atoms, 1,815 k-points) to 3.7 min (12 atoms, 990 k-points) on 4 vCPUs, summing to 9.2 min.", "Together these used 6.4 vCPU-hours and 5 s of an H100.", "These runs were for 6 cuts of its faces together."]}}